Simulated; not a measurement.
{"formula": "KEuGeS4", "space_group": "P2_1", "property": "the optical frequencies, with the atoms that move in each", "method": {"name": "lattice dynamics at Γ, starting from the crystal as relaxed in RPBE", "program": "our DFT code", "run_in": "RPBE", "as_run": ["Our DFT code calculated the vibrations at Γ by perturbation theory in RPBE, for the relaxed crystal, in its magnetic order."], "in_general": "The harmonic frequencies at the zone centre of the primitive cell are calculated in the ground state's own method and magnetic order, for a metal or an insulator. They leave out the longitudinal shift, anharmonicity and the rest of the zone, so they can't show that a crystal is stable. Against 15 or more crystals' measurements, r²SCAN's and HSE06's highest frequency was typically 2 or 3% off, more if soft. Our DFT code gives the force constants, or VASP the forces on displaced atoms, from which our own scripts take them. The scripts impose the crystal's symmetry and the acoustic sum rule, and find the modes.", "caveats": ["The ground state's runs didn't search the filling of the open d or f shell, so a state of lower energy, perhaps with a gap, may have been missed."]}, "notes": ["Our DFT code calculated the vibrations at Γ by perturbation theory in RPBE, for the relaxed crystal, in its magnetic order."], "values": {"lowest_optical_vibration_at_Γ_in_cm⁻¹": 44, "highest_vibration_at_Γ_without_the_longitudinal_shift_in_cm⁻¹": 377}, "structure": {"cell": {"a": 6.867, "b": 6.945, "c": 9.037, "beta": 106.41}, "sites": [["K", "2a", 0.2314, 0, 0.4319], ["Eu", "2a", 0.2689, 0.9682, 0.945], ["Ge", "2a", 0.2714, 0.5176, 0.1743], ["S", "2a", 0.0701, 0.5838, 0.9369], ["S", "2a", 0.0717, 0.52, 0.3297], ["S", "2a", 0.4875, 0.2465, 0.7793], ["S", "2a", 0.4617, 0.2497, 0.1959]], "relaxed_in": "RPBE", "starting_structure": "a measured one from the Crystallography Open Database"}, "notes_on_the_results": {"notes": ["Optical vibrations at Γ in cm⁻¹, each with the element that has the largest share of its kinetic energy: 44 (87% K), 48 (89% K), 56 (65% K), 60 (83% K), 62 (43% Eu), 65 (52% Eu), 66 (46% Eu), 77 (63% S), 79 (42% Eu), 86 (61% K), 88 (37% Ge), 89 (88% K), 98 (64% S), 100 (50% S), 101 (38% Eu), 107 (70% S), 112 (78% S), 117 (44% S), 122 (60% S), 133 (87% S), 142 (97% S), 156 (86% S), 167 (84% S), 170 (93% S), 176 (84% S), 194 (93% S), 196 (83% S), 197 (85% S), 203 (81% S), 209 (90% S), 213 (95% S), 340 (91% S), 341 (89% S), 350 (79% S), 351 (77% S), 359 (67% S), 361 (68% S), 375 (67% S), 377 (67% S).", "Each element's frequency in cm⁻¹, if one of its atoms moved in every primitive cell, all in step, with the other atoms held, as a root mean square over sites and directions: K 67, Eu 89, Ge 227 and S 221. The root mean square of all the frequencies at Γ, with the three acoustic ones as zero, is 192 cm⁻¹."]}, "run_times": {"this_calculation": ["Our DFT code, RPBE DFPT Γ-point phonons with their ground state (14 atoms, 245 k-points, spin-polarised): 89 min on 16 vCPUs (AMD EPYC)."]}}